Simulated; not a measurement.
{"formula": "PdZrF6", "space_group": "R-3", "property": "band gap", "method": {"name": "HSE06, without phonons or spin–orbit coupling", "program": "dft", "known_error": "In our one test on a magnet of a 4d or 5d metal HSE06's gap was about 2 eV wider than the measured one, and in 44 magnetic insulators of 3d metals it missed by 0.7 eV on average."}, "notes": ["Whether the gap is direct is judged in the zone of the magnetic cell, which is twice as large as the crystal's primitive cell and folds its bands.", "Excitations within a partly filled d shell can absorb light far below this gap.", "The remaining notes are on the crystal's structure and ground state.", "r²SCAN can choose the wrong magnetic order, or give one to a crystal that really has none."], "values": {"band_gap_eV": 4.37, "gap_type": "indirect", "least_direct_gap_eV": 4.4}, "structure": {"cell": {"a": 5.393, "c": 14.728}, "sites": [["Pd", "3a", 0, 0, 0], ["Zr", "3b", 0, 0, 0.5], ["F", "18f", 0.0122, 0.3824, 0.2462]], "relaxed_in": "r²SCAN", "starting_structure": "a calculated one from the Materials Project"}, "ground_state": {"method": "r²SCAN", "program": "dft", "energy_above_hull_meV_per_atom": 40, "band_gap_eV": 2.55, "magnetic_order": "antiferromagnetic"}, "run_times": {"this_property": ["HSE06 single point with band energies (16 atoms, 32 k-points, bands at 3 k-points, spin-polarised): 3.0 min on 16 vCPUs (AMD EPYC)."]}}